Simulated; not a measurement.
{"formula": "Fe6NiIr", "space_group": "Cmmm", "property": "relaxed structure and formation energy", "method": {"name": "r²SCAN", "program": "dft", "known_error": "On magnetic metals in our tests, it missed measured formation enthalpies by 0.08 eV per atom and volumes by 2% on average. Its competing phases and elements may have used any of our builds. Put on one zero, their energies agreed within 0.13 meV per atom in nine of ten, but about one magnetic run in fifty ended in another state."}, "notes": ["A learned potential took the relaxation's first steps, and DFT finished it. No distortion of lower symmetry was looked for, except any that an order of spins or orbitals brings, so the crystal may be unstable against one.", "The values with spin–orbit coupling rest on a further run, with no atom moved and the spins started along c. All the others leave it out.", "The hull is built from a list of measured and predicted phases of these elements, in the same method. Most of those were relaxed by a learned potential and then loosely by DFT, which in a few left the potential's cell as it was.", "In our tests the cohesive energies of 22 transition metals missed by 0.4 eV per atom on average, and a compound carries its elements' errors in proportion.", "The states at the Fermi level are averaged over about 0.1 eV.", "A label such as Fe1 counts that element's sites, in the structure's order.", "The formation energy is relative to ferromagnetic bcc Fe, ferromagnetic fcc Ni and fcc Ir.", "Our list of phases has no other structure of this formula, so none was compared.", "r²SCAN puts the magnetic metals Cr, Fe and Co too low in energy beside many of their compounds, so one that has been made can seem unstable, most of all where that element is among its competing phases. In our tests, the formation energies of CoSb, Co₂P, Zr₂Co, HfCo₂, FeGe, FeSi and Cr₃Si lay about 0.1 to 0.2 eV per atom above measured ones, but those of Pt's alloys with Cr or Fe (CrPt₃, FePt, FePt₃ and Fe₃Pt) lay about as far below.", "The magnetic orders were compared without spin–orbit coupling, which is strong on Ir, and can change which is lowest.", "r²SCAN can give a metal moments that are too large, or that the real one lacks, and can choose the wrong order."], "values": {"formation_energy_eV_per_atom": -0.096, "energy_above_hull_meV_per_atom": 21, "cohesive_energy_eV_per_atom": 5.07, "band_gap_eV": 0.0, "states_at_fermi_level_per_eV_per_atom": 0.51, "unenhanced_sommerfeld_coefficient_mJ_per_K2_per_mol_of_atoms": 1.19, "density_g_per_cm3": 9.96, "volume_Å3_per_atom": 12.21, "magnetic_order": "ferromagnetic", "kind_of_order_is_decided_in_this_method": true, "net_moment_μB_per_formula_unit": 18.94, "formation_energy_with_spin_orbit_eV_per_atom": -0.095, "band_gap_with_spin_orbit_eV": 0.0, "states_at_fermi_level_with_spin_orbit_per_eV_per_atom": 0.53, "dimensions_of_bonding": 3, "is_polar": false, "nearest_neighbours_Å": {"Fe–Fe": 2.49, "Fe–Ni": 2.49, "Fe–Ir": 2.52}, "neighbours": {"Fe1": "10 Fe (4 at 2.51, 2 at 2.88 and 4 at 2.91 Å), 2 Ni at 2.52 Å and 2 Ir at 2.52 Å", "Fe2": "2 Ni at 2.49 Å, 10 Fe at 2.49 to 2.95 Å and 2 Ir at 2.53 Å", "Fe3": "10 Fe (8 at 2.49 to 2.54 and 2 at 2.88 Å), 2 Ni at 2.91 Å and 2 Ir at 2.92 Å", "Ni": "12 Fe (4 at 2.49, 4 at 2.52 and 4 at 2.91 Å) and 2 Ir at 2.88 Å", "Ir": "12 Fe (4 at 2.52, 4 at 2.53 and 4 at 2.92 Å) and 2 Ni at 2.88 Å"}, "lowest_mixture_of_other_formulas": [{"formula": "Fe13Ir3", "space_group": "P4/mmm", "share_of_atoms": 0.667, "formation_energy_eV_per_atom": -0.133, "structure_is_by_analogy": true}, {"formula": "FeNi", "space_group": "P4/mmm", "share_of_atoms": 0.226, "formation_energy_eV_per_atom": -0.105, "structure_is_from": "the Materials Project"}, {"formula": "Fe8Ni", "space_group": "I4/mmm", "share_of_atoms": 0.107, "formation_energy_eV_per_atom": -0.044, "structure_is_from": "Alexandria"}], "energy_above_that_mixture_meV_per_atom": 21}, "structure": {"cell": {"a": 5.753, "b": 8.255, "c": 4.113}, "sites": [["Fe", "4e", 0.25, 0.25, 0], ["Fe", "4h", 0.2433, 0, 0.5], ["Fe", "4j", 0, 0.2495, 0.5], ["Ni", "2a", 0, 0, 0], ["Ir", "2b", 0.5, 0, 0]], "relaxed_in": "r²SCAN", "before_relaxation": {"source": "a calculated one from the Alexandria database", "space_group": "Cmmm", "cell": {"a": 5.767, "b": 8.268, "c": 4.123}, "sites": [["Fe", "4e", 0.25, 0.25, 0], ["Fe", "4h", 0.2423, 0, 0.5], ["Fe", "4j", 0, 0.2505, 0.5], ["Ni", "2a", 0, 0, 0], ["Ir", "2b", 0.5, 0, 0]]}}, "run_times": {"relaxation_and_ground_state": ["The learned potential PET-OMat, first guess at the structure, which DFT may not use (8 atoms): 7 s on 4 vCPUs (AMD EPYC).", "r²SCAN single point, 13 runs (8 atoms): from 12 s to 57 s (both of those: 360 k-points, spin-polarised, light settings) on 4 vCPUs, summing to 5.7 min.", "r²SCAN single point, 15 runs (spin-polarised): from 8 s to 38 s (both of those: 16 atoms, 180 k-points, light settings) on 16 vCPUs, summing to 5.0 min.", "r²SCAN relaxation, 4 runs (spin-polarised): from 18 s (8 atoms, 420 k-points, 5 steps) to 49 s (16 atoms, 240 k-points, 6 steps) on 16 vCPUs, summing to 1.9 min.", "r²SCAN single point with band energies (8 atoms, 864 k-points, bands at 352 k-points, spin-polarised): 34 s on 16 vCPUs (Intel Xeon).", "r²SCAN single point with density of states (8 atoms, 216 k-points, 1,728-point k-mesh for the density of states, spin-polarised): 26 s on 16 vCPUs (Intel Xeon).", "r²SCAN+SOC single point with density of states (8 atoms, 216 k-points, 1,728-point k-mesh for the density of states): 37 s on 16 vCPUs (AMD EPYC).", "Together these used 2.7 vCPU-hours."]}}